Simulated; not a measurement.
{"formula": "GdCuSnTe3", "space_group": "Cmcm", "property": "Bader charges", "method": {"name": "r²SCAN+rVV10, with Bader's analysis of the density", "program": "our DFT code", "known_error": "In our tests on over 100 crystals, our DFT code's and VASP's mean charges of an element differed by 0.01 e in the median, and by about 0.3 e at most, in perchlorates, where our DFT code's match a calculation with all the electrons."}, "notes": ["A Bader charge is not an oxidation state: in a salt it's usually smaller, and in an alloy it also counts how the atoms share the space.", "Our own script averages the atoms' charges, and gives any maximum of the density on a bond between two like atoms of a non-metal or metalloid to those atoms.", "The values leave out spin–orbit coupling.", "The remaining notes are on the crystal's structure and ground state.", "Without spin–orbit coupling, a narrow gap in r²SCAN+rVV10 of a compound of Sb, Te, Hg or Tl can be too wide as well as too narrow.", "With spin–orbit coupling a gap in r²SCAN+rVV10 is usually too narrow, so it needn't be nearer the real one than the gap without.", "r²SCAN+rVV10 can choose the wrong magnetic order, or give one to a crystal that really has none."], "caution": "The crystal's structure or ground state is in some doubt; see the notes after the results.", "values": {"mean_charges_e": {"Gd": 1.69, "Cu": 0.12, "Sn": 0.83, "Te": -0.88}, "mean_basin_volumes_Å3": {"Gd": 18.3, "Cu": 16.0, "Sn": 25.5, "Te": 37.0}}, "structure": {"cell": {"a": 4.241, "b": 14.361, "c": 11.219}, "sites": [["Gd", "4a", 0, 0, 0], ["Cu", "4c", 0, 0.4724, 0.25], ["Sn", "4c", 0, 0.7658, 0.25], ["Te", "4c", 0, 0.0855, 0.25], ["Te", "8f", 0, 0.3541, 0.0706]], "relaxed_in": "r²SCAN+rVV10", "starting_structure": "a calculated one from the Open Quantum Materials Database"}, "ground_state": {"method": "r²SCAN+rVV10", "program": "our DFT code", "energy_above_hull_meV_per_atom": 47, "magnetic_order": "antiferromagnetic", "kind_of_order_is_decided_in_this_method": false}, "notes_on_the_results": {"notes": ["The remaining notes are on the crystal's structure and ground state.", "The magnetic order is undecided, since the lowest states are too close to rank with confidence.", "The gap depends on the order: in r²SCAN+rVV10 and on the same k-points, another state, with a net moment of 7.0 μB per formula unit, has a gap that is 0.17 eV narrower."]}, "run_times": {"this_property": ["Our DFT code, r²SCAN+rVV10 single point with Bader charges (12 atoms, 108 k-points, spin-polarised): 39 s on 16 vCPUs (AMD EPYC)."]}}